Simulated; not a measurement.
{"formula": "Bi4V2O11", "space_group": "Cm", "property": "infrared spectrum", "method": {"name": "r²SCAN, from the harmonic vibrations at Γ and the Born charges", "program": "dft", "known_error": "In our tests of r²SCAN on 200 measured infrared and Raman lines of 41 crystals, half of the frequencies were within 1.6% and nine in ten within 7%, soft ones worst, but no intensity was compared with a measurement."}, "notes": ["By symmetry, the optical modes are 26A′ + 22A″, seen in both Raman and infrared spectra.", "Only a few kinds of bond are examined in naming a mode's motion, so it may also stretch others.", "The lines are at their harmonic, transverse frequencies. Stability away from Γ wasn't calculated. Intensities are areas, averaged over directions and for a mole of the formula as it's written. A relative one has the largest as 100. Brackets give the direction of the field that is absorbed. Only the main shares of the kinetic energy are given.", "r²SCAN can greatly overstate the polar distortion of a salt of Pb or Bi, and the frequencies and the static permittivity may then be well off.", "The values leave out spin–orbit coupling.", "The remaining notes are on the crystal's structure and ground state.", "With spin–orbit coupling a gap in r²SCAN is usually too narrow, so it needn't be nearer the real one than the gap without."], "caution": "Some of these results are doubtful; see the notes after them.", "values": {"infrared_active_lines": 48, "strongest_line_cm-1": 816, "its_intensity_km_per_mol": 3246, "total_intensity_km_per_mol": 20619, "highest_polar_longitudinal_frequency_cm-1": 959, "lines": [{"frequency_cm-1": 54, "symmetry": "A″ (∥ b)", "relative_intensity": 0, "raman_active": true, "kinetic_energy": "Bi 68%, O 29%"}, {"frequency_cm-1": 65, "symmetry": "A′ (⊥ b)", "relative_intensity": 5, "raman_active": true, "kinetic_energy": "Bi 74%, O 15%"}, {"frequency_cm-1": 69, "symmetry": "A″ (∥ b)", "relative_intensity": 0, "raman_active": true, "kinetic_energy": "Bi 94%"}, {"frequency_cm-1": 74, "symmetry": "A″ (∥ b)", "relative_intensity": 8, "raman_active": true, "kinetic_energy": "Bi 90%"}, {"frequency_cm-1": 76, "symmetry": "A′ (⊥ b)", "relative_intensity": 18, "raman_active": true, "kinetic_energy": "O 39%, Bi 35%, V 26%", "motion": "shifts V₂O₇ groups"}, {"frequency_cm-1": 92, "symmetry": "A′ (⊥ b)", "relative_intensity": 4, "raman_active": true, "kinetic_energy": "Bi 78%"}, {"frequency_cm-1": 92, "symmetry": "A″ (∥ b)", "relative_intensity": 5, "raman_active": true, "kinetic_energy": "Bi 65%, O 28%"}, {"frequency_cm-1": 104, "symmetry": "A″ (∥ b)", "relative_intensity": 3, "raman_active": true, "kinetic_energy": "O 47%, Bi 44%"}, {"frequency_cm-1": 111, "symmetry": "A′ (⊥ b)", "relative_intensity": 13, "raman_active": true, "kinetic_energy": "Bi 47%, O 34%, V 19%"}, {"frequency_cm-1": 117, "symmetry": "A″ (∥ b)", "relative_intensity": 14, "raman_active": true, "kinetic_energy": "Bi 49%, O 34%, V 16%"}, {"frequency_cm-1": 126, "symmetry": "A′ (⊥ b)", "relative_intensity": 0, "raman_active": true, "kinetic_energy": "O 86%", "motion": "bends V₂O₇ groups"}, {"frequency_cm-1": 140, "symmetry": "A′ (⊥ b)", "relative_intensity": 4, "raman_active": true, "kinetic_energy": "Bi 63%, O 26%"}, {"frequency_cm-1": 144, "symmetry": "A′ (⊥ b)", "relative_intensity": 1, "raman_active": true, "kinetic_energy": "V 48%, O 42%"}, {"frequency_cm-1": 146, "symmetry": "A″ (∥ b)", "relative_intensity": 0, "raman_active": true, "kinetic_energy": "O 93%", "motion": "bends V₂O₇ groups"}, {"frequency_cm-1": 155, "symmetry": "A″ (∥ b)", "relative_intensity": 0, "raman_active": true, "kinetic_energy": "Bi 84%"}, {"frequency_cm-1": 159, "symmetry": "A′ (⊥ b)", "relative_intensity": 2, "raman_active": true, "kinetic_energy": "Bi 85%"}, {"frequency_cm-1": 168, "symmetry": "A′ (⊥ b)", "relative_intensity": 14, "raman_active": true, "kinetic_energy": "O 75%, V 16%", "motion": "bends V₂O₇ groups"}, {"frequency_cm-1": 169, "symmetry": "A″ (∥ b)", "relative_intensity": 0, "raman_active": true, "kinetic_energy": "O 89%", "motion": "bends V₂O₇ groups"}, {"frequency_cm-1": 216, "symmetry": "A′ (⊥ b)", "relative_intensity": 3, "raman_active": true, "kinetic_energy": "O 80%, Bi 18%", "motion": "stretches Bi–O"}, {"frequency_cm-1": 233, "symmetry": "A″ (∥ b)", "relative_intensity": 2, "raman_active": true, "kinetic_energy": "O 72%, V 28%", "motion": "bends V₂O₇ groups"}, {"frequency_cm-1": 246, "symmetry": "A′ (⊥ b)", "relative_intensity": 10, "raman_active": true, "kinetic_energy": "O 83%, V 16%", "motion": "bends V₂O₇ groups"}, {"frequency_cm-1": 271, "symmetry": "A″ (∥ b)", "relative_intensity": 1, "raman_active": true, "kinetic_energy": "O 85%"}, {"frequency_cm-1": 273, "symmetry": "A′ (⊥ b)", "relative_intensity": 58, "raman_active": true, "kinetic_energy": "O 91%", "motion": "stretches Bi–O"}, {"frequency_cm-1": 273, "symmetry": "A″ (∥ b)", "relative_intensity": 2, "raman_active": true, "kinetic_energy": "O 97%"}, {"frequency_cm-1": 295, "symmetry": "A′ (⊥ b)", "relative_intensity": 45, "raman_active": true, "kinetic_energy": "O 87%", "motion": "stretches Bi–O"}, {"frequency_cm-1": 298, "symmetry": "A″ (∥ b)", "relative_intensity": 2, "raman_active": true, "kinetic_energy": "O 98%", "motion": "stretches Bi–O"}, {"frequency_cm-1": 310, "symmetry": "A′ (⊥ b)", "relative_intensity": 11, "raman_active": true, "kinetic_energy": "O 83%", "motion": "bends V₂O₇ groups"}, {"frequency_cm-1": 317, "symmetry": "A″ (∥ b)", "relative_intensity": 1, "raman_active": true, "kinetic_energy": "O 97%"}, {"frequency_cm-1": 350, "symmetry": "A′ (⊥ b)", "relative_intensity": 25, "raman_active": true, "kinetic_energy": "O 94%", "motion": "stretches Bi–O"}, {"frequency_cm-1": 359, "symmetry": "A′ (⊥ b)", "relative_intensity": 0, "raman_active": true, "kinetic_energy": "O 81%, V 19%", "motion": "bends V₂O₇ groups"}, {"frequency_cm-1": 373, "symmetry": "A′ (⊥ b)", "relative_intensity": 4, "raman_active": true, "kinetic_energy": "O 89%", "motion": "bends V₂O₇ groups"}, {"frequency_cm-1": 378, "symmetry": "A′ (⊥ b)", "relative_intensity": 6, "raman_active": true, "kinetic_energy": "O 82%, V 17%", "motion": "bends V₂O₇ groups"}, {"frequency_cm-1": 384, "symmetry": "A″ (∥ b)", "relative_intensity": 17, "raman_active": true, "kinetic_energy": "O 98%", "motion": "stretches Bi–O"}, {"frequency_cm-1": 416, "symmetry": "A″ (∥ b)", "relative_intensity": 0, "raman_active": true, "kinetic_energy": "O 89%", "motion": "stretches Bi–O"}, {"frequency_cm-1": 418, "symmetry": "A″ (∥ b)", "relative_intensity": 5, "raman_active": true, "kinetic_energy": "O 84%, V 15%", "motion": "bends V₂O₇ groups"}, {"frequency_cm-1": 425, "symmetry": "A′ (⊥ b)", "relative_intensity": 2, "raman_active": true, "kinetic_energy": "O 98%", "motion": "stretches Bi–O"}, {"frequency_cm-1": 445, "symmetry": "A″ (∥ b)", "relative_intensity": 0, "raman_active": true, "kinetic_energy": "O 96%", "motion": "stretches Bi–O"}, {"frequency_cm-1": 468, "symmetry": "A″ (∥ b)", "relative_intensity": 47, "raman_active": true, "kinetic_energy": "O 93%", "motion": "stretches Bi–O"}, {"frequency_cm-1": 512, "symmetry": "A′ (⊥ b)", "relative_intensity": 9, "raman_active": true, "kinetic_energy": "O 68%, V 31%", "motion": "stretches Bi–O"}, {"frequency_cm-1": 524, "symmetry": "A′ (⊥ b)", "relative_intensity": 0, "raman_active": true, "kinetic_energy": "O 81%, V 18%", "motion": "stretches Bi–O"}, {"frequency_cm-1": 524, "symmetry": "A″ (∥ b)", "relative_intensity": 9, "raman_active": true, "kinetic_energy": "O 97%", "motion": "stretches Bi–O"}, {"frequency_cm-1": 682, "symmetry": "A′ (⊥ b)", "relative_intensity": 92, "raman_active": true, "kinetic_energy": "O 75%, V 25%", "motion": "stretches V–O antisymmetrically"}, {"frequency_cm-1": 756, "symmetry": "A″ (∥ b)", "relative_intensity": 6, "raman_active": true, "kinetic_energy": "O 63%, V 37%", "motion": "stretches V–O antisymmetrically"}, {"frequency_cm-1": 804, "symmetry": "A′ (⊥ b)", "relative_intensity": 15, "raman_active": true, "kinetic_energy": "O 86%", "motion": "stretches V–O"}, {"frequency_cm-1": 816, "symmetry": "A″ (∥ b)", "relative_intensity": 100, "raman_active": true, "kinetic_energy": "O 67%, V 33%", "motion": "stretches V–O antisymmetrically"}, {"frequency_cm-1": 822, "symmetry": "A′ (⊥ b)", "relative_intensity": 45, "raman_active": true, "kinetic_energy": "O 78%, V 22%", "motion": "stretches V–O antisymmetrically"}, {"frequency_cm-1": 898, "symmetry": "A′ (⊥ b)", "relative_intensity": 22, "raman_active": true, "kinetic_energy": "O 87%", "motion": "stretches V–O"}, {"frequency_cm-1": 954, "symmetry": "A′ (⊥ b)", "relative_intensity": 4, "raman_active": true, "kinetic_energy": "O 81%, V 19%", "motion": "stretches V–O"}]}, "structure": {"cell": {"a": 5.68, "b": 15.153, "c": 5.63, "beta": 92.21}, "sites": [["Bi", "4b", 0, 0.1612, 0], ["Bi", "4b", 0.0706, 0.3238, 0.4774], ["V", "2a", 0.0725, 0, 0.5125], ["V", "2a", 0.502, 0, 0.9422], ["O", "2a", 0.2795, 0, 0.119], ["O", "2a", 0.3731, 0, 0.6435], ["O", "2a", 0.9185, 0, 0.7546], ["O", "4b", 0.132, 0.3988, -0.0022], ["O", "4b", 0.3007, 0.2471, 0.2246], ["O", "4b", 0.3202, 0.2501, 0.7071], ["O", "4b", 0.4914, 0.4023, 0.3817]], "relaxed_in": "r²SCAN", "starting_structure": "a calculated one from the Alexandria database"}, "ground_state": {"method": "r²SCAN", "program": "dft", "energy_above_hull_meV_per_atom": 17, "magnetic_order": "none"}, "notes_on_the_results": {"notes": ["The second strongest line, at 682 cm⁻¹, is 92% as strong as the strongest, so a small error could make them change places.", "The Born charges, as means over directions and each element's atoms, are 4.66 for Bi, 4.63 for V and −2.54 for O. A line's dipole needn't follow from the mean Born charges, since their principal values run from 3.22 to 5.66 for Bi and from −5.10 to −0.95 for O.", "The remaining notes are on the crystal's structure and ground state.", "The crystal's relaxation moved far from the starting structure.", "Such an estimate is often off by about 10 meV per atom. The estimate rests on a structure that a learned potential relaxed, and DFT didn't.", "Another structure of this formula, one from the Materials Project in space group P2_1/c, lies 11 meV per atom below the crystal.", "Without spin–orbit coupling, a wide gap in r²SCAN of an oxide of Bi is typically within about 10% of the measured edge of absorption."]}, "run_times": {"this_property": ["r²SCAN DFPT Γ-point phonons, permittivity and Born charges with their ground state (17 atoms, 75 k-points, further k-points of its own for the field's response): 86 s on 16 vCPUs (AMD EPYC)."]}}